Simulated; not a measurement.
{"formula": "PtP2S6", "space_group": "R3", "property": "electric field gradients and quadrupole couplings", "method": {"name": "r²SCAN+rVV10", "program": "dft", "known_error": "In our tests on 74 crystals, 83 quadrupole couplings of various elements lay typically 10% from the measured ones, and within 25% four times in five, though small ones can be far off."}, "notes": ["The gradients are for atoms at rest. Vzz is the tensor's principal value of largest size. A coupling is the size of eQVzz/h, for the isotope's tabulated quadrupole moment Q (Stone, IAEA, INDC(NDS)-0833, 2021). A site's number counts its element's sites in the structure's order.", "Spin–orbit coupling is left out, which can move the gradients at and beside Pt. In our tests it moved some heavy elements' by next to nothing, and Bi's in Bi₂Se₃ by over half.", "The remaining notes are on the crystal's structure and ground state.", "The gap in r²SCAN+rVV10 is typically 20 to 30% too narrow, by our tests."], "structure": {"cell": {"a": 5.783, "c": 19.285}, "sites": [["Pt", "3a", 0, 0, 0], ["P", "3a", 0, 0, 0.2767], ["P", "3a", 0, 0, 0.3889], ["S", "9b", 0, 0.3185, 0.0812], ["S", "9b", -0.0016, 0.6808, 0.9187]], "relaxed_in": "r²SCAN+rVV10", "starting_structure": "a guess, made by putting other elements into another crystal's structure, and relaxing or resizing it with learned potentials"}, "values": {"sites": {"Pt": {"Vzz_1e21_V_per_m2": null}, "P1": {"Vzz_1e21_V_per_m2": -1.1, "asymmetry": 0.0}, "P2": {"Vzz_1e21_V_per_m2": -1.08, "asymmetry": 0.0}, "S1": {"Vzz_1e21_V_per_m2": -19.5, "asymmetry": 0.73, "Vzz_axis": "at 86° to its shortest bond (to P)", "isotope": "33S", "quadrupole_coupling_size_MHz": 32.7, "highest_NQR_line_MHz": 17.7}, "S2": {"Vzz_1e21_V_per_m2": -19.8, "asymmetry": 0.73, "Vzz_axis": "at 86° to its shortest bond (to P)", "isotope": "33S", "quadrupole_coupling_size_MHz": 33.2, "highest_NQR_line_MHz": 18.0}}}, "ground_state": {"method": "r²SCAN+rVV10", "program": "dft", "energy_above_hull_meV_per_atom": 8, "magnetic_order": "none"}, "notes_on_the_results": {"notes": ["In 10²¹ V/m², Vzz comes out as +1.25 (asymmetry 0.00) at Pt. That isn't given as a value, since it's what is left of large parts that cancel, on which our codes have disagreed.", "By Löwdin's projections, S1's p orbital along the axis of Vzz holds 1.79 electrons, and the two across it 1.31 each on average; S2's p orbital along the axis of Vzz holds 1.79 electrons, and the two across it 1.31 each on average. These counts move charge from anions to cations, so they compare only between sites with like neighbours, and to about 0.03 electron. In our tests such counts followed large changes of a gradient, but not always those of about 10%.", "The remaining notes are on the crystal's structure and ground state.", "An estimate puts this formula's other structure higher. It rests on a stored DFT result in the DFT code's r²SCAN, shifted by a fit to the scale of the DFT code's r²SCAN+rVV10. Only the shift depends on a structure that a learned potential relaxed."]}, "run_times": {"this_property": ["r²SCAN+rVV10 single point with electric field gradients (9 atoms, 245 k-points): 16 s on 4 vCPUs (AMD EPYC).", "r²SCAN+rVV10 single point (9 atoms, 245 k-points): 25 s on 4 vCPUs (AMD EPYC).", "Together these used 2.7 vCPU-minutes."]}}